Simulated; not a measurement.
{"formula": "Sc3Zn3N", "space_group": "Fd-3m", "property": "orbital make-up of the electronic states", "method": {"name": "r²SCAN, with Löwdin's projections of the states", "program": "our DFT code", "known_error": "In our tests on 61 crystals, our DFT code and VASP agreed within 0.05 eV on a centre and 1 point on a share nine times in ten, but another choice of orbitals often changes a share by 10 to 60% of itself, and typically moves a centre by 0.1 eV, or by 0.3 for an early metal's d and 0.7 for a metal's p."}, "notes": ["Our DFT code projects the states on free atoms' orbitals, made orthogonal by Löwdin's method, and our own script averages over energy, so counts and shares are approximate.", "A shell's centre is the mean energy of the middle 80% of its filled states, over all its element's atoms, and its marks are the means around their 10% and 90% points. Its count includes its share of the bonds, so a formally empty shell has one too.", "What a shell has below the lowest energy that is counted, as in the 2s bands of N, O and F, is left out, so its count can be short.", "In our tests against measurement (in arXiv:1505.05245 and arXiv:2007.11150), r²SCAN put the d states of Zn and Cd 1.6 to 3.2 eV too high.", "Energies are from the Fermi level, and states are counted down to −12 eV, or −17 for Zn 3d. A shell may have gaps between its marks, so its centre is a mean and needn't be a level. Weight in a distant band can pull a mark far out, and the centre too.", "Densities of states are of both spins, and are converged to about 5%, except beside narrow peaks and in dips. Those at the Fermi level are averaged over about 0.1 eV, so beside a steep edge they take in its tail.", "The rest of the states lies in shells that aren't named, such as most elements' outer s, or in no orbital, as between the atoms. Most metals' empty p shells aren't projected on, so their neighbours' counts and shares take in part of that weight.", "The d shell of Sc is wide enough to take in part of the neighbours' states, so its weight in the filled states and at the Fermi level can be too high."], "values": {"filled_shells": {"Sc 3d": {"electrons_per_atom": 1.9, "centre_eV": -1.96, "lower_mark_eV": -4.9, "upper_mark_eV": -0.2}, "Zn 3d": {"electrons_per_atom": 9.9, "centre_eV": -7.28, "lower_mark_eV": -7.8, "upper_mark_eV": -6.8}, "N 2p": {"electrons_per_atom": 4.3, "centre_eV": -4.0, "lower_mark_eV": -4.9, "upper_mark_eV": -3.0}}, "states_at_the_fermi_level_per_eV_per_atom": 0.41, "mean_states_per_eV_per_atom_in_ranges_from_the_fermi_level": {"−1.5 to 0 eV": 0.5, "−0.3 to 0 eV": 0.54, "0 to 0.3 eV": 0.26, "0 to 1.5 eV": 0.56}, "shares_at_the_fermi_level_percent": {"Sc 3d": 72, "N 2p": 2, "Zn 3d": 1, "the rest": 25}, "states_at_the_fermi_level_per_eV_per_atom_of_its_element": {"Sc 3d": 0.69, "Zn 3d": 0.012, "N 2p": 0.05}}, "structure": {"origin_choice": 2, "cell": {"a": 11.995}, "sites": [["Sc", "48f", 0.4385, 0.125, 0.125], ["Zn", "16c", 0, 0, 0], ["Zn", "32e", 0.2047, 0.2047, 0.2047], ["N", "16d", 0.5, 0.5, 0.5]], "relaxed_in": "r²SCAN", "starting_structure": "a calculated one from the Alexandria database"}, "ground_state": {"method": "r²SCAN", "program": "our DFT code", "energy_above_hull_meV_per_atom": 0, "magnetic_order": "none"}, "notes_on_the_results": {"notes": ["Within 1.5 eV of the Fermi level the density of states, per eV and atom and averaged over about 0.1 eV, is highest (0.85) at +1.05 eV. Within 1.5 eV of the Fermi level it is lowest (0.17) at +0.25 eV."]}, "run_times": {"this_property": ["Our DFT code, r²SCAN single point with density of states (28 atoms, 5×5×5 k-mesh, 10×10×10 k-mesh for the density of states): 32 s on 16 vCPUs (AMD EPYC)."]}}